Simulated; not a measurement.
{"formula": "K3PaSn2O6", "space_group": "P-3m1", "property": "refractive index and optical absorption", "method": {"name": "r²SCAN by independent particles, moved to HSE06's gap, without excitons, local fields, phonons or spin–orbit coupling", "program": "dft", "known_error": "In our tests on 54 crystals with direct gaps over 1.2 eV, it missed the refractive index measured below the gap by 3% on average, while Abbe numbers were about a quarter too high, and absorption near the edge was often only half the measured."}, "notes": ["If p, d or f levels of Pa form a band edge, spin–orbit coupling mixes them, which can brighten a weak or forbidden transition, though not one that parity forbids. r²SCAN misplaces the f levels of Pa, so the transitions from or to them are unreliable.", "The onsets share the error of HSE06's gap. In our three tests on gaps that end in an empty f level, HSE06 without spin–orbit coupling lay 0 to 1.1 eV above the measured optical gap.", "The remaining notes are on the crystal's structure and ground state.", "Few compounds of Pa have been made, so a missing competing phase is likelier than usual.", "Where empty 5f levels set the gap, that in r²SCAN can be far narrower than a hybrid functional's, and we haven't tested it against measurement."], "structure": {"cell": {"a": 6.061, "c": 7.185}, "sites": [["K", "1a", 0, 0, 0], ["K", "2d", "1/3", "2/3", 0.3545], ["Pa", "1b", 0, 0, 0.5], ["Sn", "2d", "1/3", "2/3", 0.8302], ["O", "6i", 0.1681, 0.8319, 0.6773]], "relaxed_in": "r²SCAN", "starting_structure": "a calculated one from the Alexandria database"}, "values": {"refractive_index_at_long_wavelengths": 1.97, "electronic_permittivity": 3.89, "refractive_index_at_589_nm": 2.05, "refractive_index_at_589_nm_by_polarisation": {"across c": 2.09, "along c": 1.96}, "birefringence_at_long_wavelengths": 0.092, "birefringence_at_589_nm": 0.127, "abbe_number": 17, "onset_of_direct_absorption_at_1_per_μm_eV": 4.1, "onset_above_band_gap_eV": 0.9, "onset_of_direct_absorption_at_10_per_μm_eV": 4.14, "direct_absorption_at_589_nm_per_μm": 0, "efficiency_of_an_ideal_solar_cell_0.5_μm_thick_by_direct_absorption_percent": 0.0}, "ground_state": {"method": "r²SCAN", "program": "dft", "energy_above_hull_meV_per_atom": 0, "magnetic_order": "none"}, "notes_on_the_results": {"notes": ["Every transition is moved up by 0.97 eV, which makes the least direct gap 3.80 eV, as in HSE06. The band gap in HSE06 is 3.20 eV, and without phonons nothing is absorbed between the two.", "The transition across r²SCAN's least direct gap, at Γ, is forbidden or nearly so: its Kane energy 2|p|²/m is under 0.01 eV. The first transition at that point whose mean Kane energy is 1 eV or more lies 0.57 eV higher.", "The polarisations' onsets lie close together: their spread, from where one reaches 1 per μm to where all do, is 0.04 eV.", "Up to 11 eV, the mean ε₂, smoothed by 0.1 eV, has peaks of 5.1 at 4.3 eV, 3.7 at 5.4 eV, 4.0 at 7.3 eV and 3.0 at 9.5 eV."]}, "run_times": {"this_property": ["HSE06 single point with band energies (12 atoms, 4×4×4 k-mesh, bands at 2 k-points): 43 s on 16 vCPUs (AMD EPYC).", "r²SCAN single point with independent-particle optics (12 atoms, 100 k-points, 109 bands, k·p interpolation between the k-points): 49 s on 4 vCPUs (Intel Xeon).", "r²SCAN single point with independent-particle optics (12 atoms, 100 k-points, 1 k-point for the optics, 34 empty bands): 16 s on 4 vCPUs (Intel Xeon).", "Together these used 16 vCPU-minutes."]}}